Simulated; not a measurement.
{"formula": "C19H20Ru", "space_group": "P-1", "property": "refractive index and optical absorption", "method": {"name": "r²SCAN+rVV10 by independent particles, moved to HSE06's gap, without excitons, local fields, phonons or spin–orbit coupling", "program": "dft", "known_error": "In our tests on three crystals of molecules or rare-gas atoms the refractive index was 6 to 9% too high, partly because their relaxed cells are denser than the measured ones."}, "notes": ["If this gap lies between the filled and the empty d levels of Ru, excitations within that shell can absorb light far below it.", "The onsets rest on HSE06's gap, which is too narrow in such crystals, and leave out excitons, which lower a real edge and so take back much of that error, or reverse it. In our two tests, that gap lay 0.3 and 0.4 eV above the measured edge of absorption.", "Coordinates of k are in the reciprocal axes of the conventional cell.", "The remaining notes are on the crystal's structure and ground state.", "In a crystal of molecules, the gap in r²SCAN+rVV10 was typically 35 to 45% narrower than by G₀W₀ in our tests."], "values": {"refractive_index_at_long_wavelengths": 1.92, "electronic_permittivity": 3.68, "refractive_index_at_589_nm": 1.99, "refractive_index_at_589_nm_by_polarisation": {"at 17° from c": 1.92, "at 24° from a": 1.94, "at 38° from b": 2.12}, "birefringence_at_long_wavelengths": 0.135, "birefringence_at_589_nm": 0.205, "abbe_number": 14, "onset_of_direct_absorption_at_1_per_μm_eV": 3.26, "onset_above_band_gap_eV": 0.04, "onset_of_direct_absorption_at_10_per_μm_eV": 3.39, "direct_absorption_at_589_nm_per_μm": 0, "efficiency_of_an_ideal_solar_cell_0.5_μm_thick_by_direct_absorption_percent": 2.5}, "structure": {"cell": {"a": 7.247, "b": 9.974, "c": 10.543, "alpha": 109.13, "beta": 93.66, "gamma": 107.75}, "sites": [["Ru", "2i", 0.2387, 0.0573, 0.2934], ["C", "2i", 0.0279, 0.1769, 0.376], ["C", "2i", 0.0343, 0.8885, 0.1166], ["C", "2i", 0.0431, 0.2577, 0.8589], ["C", "2i", 0.1231, 0.2357, 0.2826], ["C", "2i", 0.1381, 0.7141, 0.1925], ["C", "2i", 0.1409, 0.174, 0.4882], ["C", "2i", 0.2242, 0.9349, 0.0815], ["C", "2i", 0.2522, 0.6875, 0.0749], ["C", "2i", 0.2611, 0.8558, 0.3149], ["C", "2i", 0.2539, 0.565, 0.6424], ["C", "2i", 0.3324, 0.312, 0.3096], ["C", "2i", 0.3478, 0.2269, 0.5044], ["C", "2i", 0.3581, 0.8401, 0.0636], ["C", "2i", 0.3442, 0.6349, 0.559], ["C", "2i", 0.3673, 0.5532, 0.7492], ["C", "2i", 0.4307, 0.3852, 0.226], ["C", "2i", 0.4476, 0.3043, 0.4214], ["C", "2i", 0.4498, 0.9529, 0.3102], ["C", "2i", 0.4656, 0.0756, 0.8193], ["H", "2i", 0.0361, 0.2312, 0.1925], ["H", "2i", 0.0754, 0.0697, 0.9157], ["H", "2i", 0.0692, 0.1256, 0.5582], ["H", "2i", 0.0953, 0.6153, 0.2231], ["H", "2i", 0.1314, 0.8713, 0.6424], ["H", "2i", 0.1313, 0.353, 0.9521], ["H", "2i", 0.1393, 0.2469, 0.7831], ["H", "2i", 0.0943, 0.518, 0.6257], ["H", "2i", 0.1486, 0.6095, -0.0194], ["H", "2i", 0.2519, 1.0132, 0.0276], ["H", "2i", 0.233, 0.8516, 0.414], ["H", "2i", 0.2584, 0.6436, 0.4757], ["H", "2i", 0.2942, 0.4966, 0.8134], ["H", "2i", 0.3434, 0.3911, 0.1418], ["H", "2i", 0.3607, 0.6359, 0.0918], ["H", "2i", 0.4063, 0.8234, 0.9649], ["H", "2i", 0.3666, 0.141, 0.8232], ["H", "2i", 0.3785, 0.9675, 0.8257], ["H", "2i", 0.436, 0.2175, 0.5859], ["H", "2i", 0.4448, 0.9844, 0.5944]], "relaxed_in": "r²SCAN+rVV10", "starting_structure": "a measured one from the Crystallography Open Database"}, "ground_state": {"method": "r²SCAN+rVV10", "program": "dft", "energy_above_hull_meV_per_atom": 161, "magnetic_order": "none"}, "notes_on_the_results": {"notes": ["Every transition is moved up by 0.85 eV, which makes the least direct gap 3.22 eV, as in HSE06. That is also its band gap, to within 0.02 eV.", "The transition across r²SCAN+rVV10's least direct gap, at a point near k = (−0.46, 0.23, 0.36), is weak: its Kane energy 2|p|²/m is 0.02 eV, as a mean over polarisations. The first transition at that point whose mean Kane energy is 1 eV or more lies 2.38 eV higher.", "Some polarisation reaches 1 per μm at 3.23 eV, and each has done so by 3.59 eV. But they don't all reach it at once until 4.16 eV.", "Up to 10 eV, the mean ε₂, smoothed by 0.1 eV, has 7 peaks, of which the lowest in energy and the most prominent are 2.4 at 3.5 eV, 2.9 at 5.0 eV, 5.2 at 6.1 eV and 3.3 at 6.8 eV.", "The remaining notes are on the crystal's structure and ground state.", "Its volume ends 5% smaller than in the measured structure from which it began. The calculation leaves out thermal and zero-point expansion."]}, "run_times": {"this_property": ["HSE06 single point with band energies (80 atoms, 16 k-points, bands at 6 k-points): 65 s on 32 vCPUs (Intel Xeon).", "r²SCAN+rVV10 single point with independent-particle optics (80 atoms, 36 k-points, 298 bands, k·p interpolation between the k-points): 2.0 min on 16 vCPUs (Intel Xeon).", "r²SCAN+rVV10 single point with independent-particle optics (80 atoms, 36 k-points, 1 k-point for the optics, 110 empty bands): 77 s on 16 vCPUs (Intel Xeon).", "Together these used 88 vCPU-minutes."]}}